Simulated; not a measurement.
{"title": "Li dissolved in RuTi", "series": ["Guests in RuTi, on the Ru site", "Guests in RuTi, on the Ti site", "Li in intermetallic compounds, on a host atom's site"], "method": "Plane-wave PAW DFT in our DFT code, in a neutral periodic cell of the ideal crystal, of fixed size, at 0 K, with no zero-point energy or spin–orbit coupling. The learned potential PET-OMat-S 1.0 proposed starting structures, and gives none of the values. r²SCAN relaxed them with quicker settings: a 2×2×2 k-mesh, a smearing of 0.2 eV, coarser grids, larger cores for a host's late metals, and plane waves that fade out around 390 eV. r²SCAN's energies are single points at those structures, on a 5×5×5 mesh (interpolated from a coarser one) with that cutoff at 450 eV and a search for lower electronic and magnetic states, and are extrapolated from a smearing of 0.1 eV to none. PBEsol, RPBE and optB86b-vdW gave single points on the coarse mesh, with spin only where r²SCAN has moments and with those structures stretched to each one's own lattice, and take r²SCAN's correction for the mesh.", "definitions": "A solution energy is that of putting one guest atom in the crystal, and is positive where that costs energy. The guest comes from body-centred cubic Li. A removed host atom goes to a reservoir at either of two limits. Each is where the host meets that pure element (hexagonal close-packed Ru; hexagonal close-packed Ti) or, if that comes first, where the other element's vacancies cost nothing. Each method has its own limits, which are named as in r²SCAN. These are outer bounds, which ignore antisites, the host's other compounds and any that the guest would form. A relaxation volume is by how much the defect would swell a free crystal, from the cell's pressure. The strain energy is roughly what that swelling would take off the solution energy, and hasn't been taken off. A route's highest saddle includes the making of any vacancy, and so is its activation energy in equilibrium, along its easiest direction. Routes and sites that aren't listed aren't compared, and may be lower.", "known_errors": "These solution energies haven't been checked against measurements. In compounds, activation energies were on average 51% off the measured ones, and 9 of 10 were too high. That misses our mark for the values. In tests, a final mesh 1.6 times as dense moved 9 solution energies by 0.03 eV on average (0.9% of their size, and 0.06 eV at most). Cells of twice the size moved 15 solution energies by 0.05 eV on average (1.4% of their size, and 0.19 eV at most). VASP in our DFT code's place moved 9 solution energies by 0.01 eV on average (0.3% of their size, and 0.03 eV at most).", "doubts": ["Some of these results are doubtful; see the notes after them."], "host": {"name": "RuTi", "structure": "CsCl type", "space_group": "Pm-3m (221)", "r²SCAN lattice constants, Å": [3.066, 3.066, 3.066], "r²SCAN bulk modulus, GPa": 229, "supercell": "108 sites, at least 13.01 Å from their images", "formation energy, eV per atom": {"r²SCAN": -0.85, "PBEsol": -0.75, "RPBE": -0.74, "optB86b-vdW": -0.76}, "r²SCAN mean Bader charges, e": {"Ru": -1.45, "Ti": 1.45}, "r²SCAN chemical potentials, in eV from the pure elements'": {"Ru-rich": {"Ru": 0.0, "Ti": -1.7}, "Ti-rich": {"Ru": -1.7, "Ti": 0.0}}}, "sites": {"on the Ru site": {"solution energy, eV": {"against pure Ru": {"r²SCAN": 2.07, "PBEsol": 1.87, "RPBE": 1.78, "optB86b-vdW": 1.88}, "Ru-rich": {"r²SCAN": 2.07, "PBEsol": 1.87, "RPBE": 1.78, "optB86b-vdW": 1.88}, "Ti-rich": {"r²SCAN": 0.37, "PBEsol": 0.36, "RPBE": 0.29, "optB86b-vdW": 0.35}}, "agreement": "r²SCAN, PBEsol, RPBE and optB86b-vdW put its value against pure Ru from 1.78 to 2.07 eV, a spread of 14% of r²SCAN's value.", "in r²SCAN": {"guest's nearest atoms' distances, Å": {"Ti": [2.65, 2.65, 2.65, 2.65, 2.65, 2.65, 2.65, 2.65], "Ru": [3.05, 3.05, 3.05, 3.06, 3.06, 3.06]}, "guest's Bader charge, e": 0.81, "guest's Bader volume, Å³": 3.0, "guest's moment, μB": 0.0, "relaxation volume, Å³": 0.4, "those distances in the perfect crystal, Å": {"Ti": [2.66, 2.66, 2.66, 2.66, 2.66, 2.66, 2.66, 2.66], "Ru": [3.07, 3.07, 3.07, 3.07, 3.07, 3.07]}, "guest's distance from the site, Å": 0.0, "largest move of a host atom, Å": 0.01, "strain energy of the fixed cell, eV": 0.0, "atoms around the guest (x y z from it, Å)": "Ti -1.53 -1.53 1.53; Ti 1.53 -1.53 1.53; Ti -1.53 -1.53 -1.53; Ti -1.53 1.53 1.53; Ti 1.53 -1.53 -1.53; Ti -1.53 1.53 -1.53; Ti 1.53 1.53 1.53; Ti 1.53 1.53 -1.53; Ru 0.00 0.00 3.05; Ru 0.00 0.00 -3.05; Ru 0.00 -3.05 0.00; Ru -3.06 0.00 0.00; Ru 3.06 0.00 0.00; Ru 0.00 3.06 0.00"}}, "on the Ti site": {"solution energy, eV": {"against pure Ti": {"r²SCAN": 1.71, "PBEsol": 1.52, "RPBE": 1.41, "optB86b-vdW": 1.38}, "Ru-rich": {"r²SCAN": 0.01, "PBEsol": 0.01, "RPBE": -0.07, "optB86b-vdW": -0.15}, "Ti-rich": {"r²SCAN": 1.71, "PBEsol": 1.52, "RPBE": 1.41, "optB86b-vdW": 1.38}}, "agreement": "r²SCAN, PBEsol, RPBE and optB86b-vdW put its value against pure Ti from 1.38 to 1.71 eV, a spread of 19% of r²SCAN's value.", "in r²SCAN": {"guest's nearest atoms' distances, Å": {"Ru": [2.69, 2.69, 2.69, 2.69, 2.69, 2.69, 2.69, 2.69], "Ti": [2.99, 2.99, 2.99, 3.0, 3.0, 3.0]}, "guest's Bader charge, e": 0.84, "guest's Bader volume, Å³": 2.9, "guest's moment, μB": 0.0, "relaxation volume, Å³": -3.4, "those distances in the perfect crystal, Å": {"Ru": [2.66, 2.66, 2.66, 2.66, 2.66, 2.66, 2.66, 2.66], "Ti": [3.07, 3.07, 3.07, 3.07, 3.07, 3.07]}, "guest's distance from the site, Å": 0.0, "largest move of a host atom, Å": 0.07, "strain energy of the fixed cell, eV": 0.01, "atoms around the guest (x y z from it, Å)": "Ru 1.55 -1.55 1.55; Ru -1.55 -1.55 -1.55; Ru -1.55 -1.55 1.55; Ru 1.55 -1.55 -1.55; Ru -1.55 1.55 1.55; Ru 1.55 1.55 -1.55; Ru 1.55 1.55 1.55; Ru -1.55 1.55 -1.55; Ti 0.00 -2.99 0.00; Ti 2.99 0.00 0.00; Ti -2.99 0.00 0.00; Ti 0.00 3.00 0.00; Ti 0.00 0.00 3.00; Ti 0.00 0.00 -3.00"}}}, "compared": {"Ru-rich": {"lowest of these sites": {"r²SCAN": "Ti site", "PBEsol": "Ti site", "RPBE": "Ti site", "optB86b-vdW": "Ti site"}, "each route's highest saddle over the guest on its lowest site, eV": {"by Ru vacancies": {"r²SCAN": 9.14, "PBEsol": 8.66, "RPBE": 8.2, "optB86b-vdW": 8.69}, "by Ti vacancies": {"r²SCAN": 5.19, "PBEsol": 5.37, "RPBE": 4.77, "optB86b-vdW": 5.04}}, "lowest of these routes": {"r²SCAN": "by Ti vacancies", "PBEsol": "by Ti vacancies", "RPBE": "by Ti vacancies", "optB86b-vdW": "by Ti vacancies"}}, "Ti-rich": {"lowest of these sites": {"r²SCAN": "Ru site", "PBEsol": "Ru site", "RPBE": "Ru site", "optB86b-vdW": "Ru site"}, "each route's highest saddle over the guest on its lowest site, eV": {"by Ru vacancies": {"r²SCAN": 5.38, "PBEsol": 5.28, "RPBE": 4.87, "optB86b-vdW": 5.14}, "by Ti vacancies": {"r²SCAN": 8.22, "PBEsol": 8.04, "RPBE": 7.37, "optB86b-vdW": 7.6}}, "lowest of these routes": {"r²SCAN": "by Ru vacancies", "PBEsol": "by Ru vacancies", "RPBE": "by Ru vacancies", "optB86b-vdW": "by Ru vacancies"}}}, "notes_on_the_results": {"doubts": ["In r²SCAN the guest and a vacancy on the Ti sites still repel by 0.37 eV when 5.31 Å apart. If that comes from the cell's size, that site's solution, binding and activation energies are off by up to as much.", "The route by Ru vacancies has doubts, which its own record lists.", "The route by Ti vacancies has doubts, which its own record lists."]}, "run_times": ["r²SCAN relaxation of the perfect supercell, in our DFT code (108 atoms): 68 s on 16 vCPUs (AMD EPYC).", "r²SCAN single points at the full cutoff, on the fine mesh with a search for lower electronic states, and on the coarse mesh, in our DFT code (108 atoms): 961 s on 16 vCPUs (AMD EPYC).", "single points in PBEsol, RPBE, optB86b-vdW, in our DFT code (108 atoms): 217 s on 8 vCPUs (AMD EPYC).", "relaxations of a reference crystal or molecule in each functional, in our DFT code, 8 runs (2 atoms): 6 to 16 s each on 8 vCPUs (AMD EPYC, Intel Xeon).", "a search for single sites' forms with the learned potential PET-OMat-S 1.0, which only proposes structures, 2 runs (108 atoms): 32 to 33 s each on 4 vCPUs (Intel Xeon).", "r²SCAN relaxations of one site, in our DFT code, 2 runs (108 atoms): 90 to 125 s each on 8 vCPUs (AMD EPYC 9755, Intel Xeon 6975P-C).", "r²SCAN single points at the full cutoff, on the fine mesh with a search for lower electronic states, and on the coarse mesh, in our DFT code, 2 runs (108 atoms): 42 to 43 s each on one H100.", "single points in PBEsol, RPBE, optB86b-vdW, in our DFT code, 2 runs (108 atoms): 13 to 20 s each on one H100."]}